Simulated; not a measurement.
{"formula": "Co2FeAl", "space_group": "Fm-3m", "property": "magnetocrystalline anisotropy and orbital moments", "method": {"name": "r²SCAN with spin–orbit coupling, by second variation with a local stand-in for r²SCAN's exchange–correlation kernel in the spins' response", "program": "dft", "known_error": "We haven't tested its orbital moments against measurements."}, "notes": ["Orbital moments are means over a site's atoms, within atomic spheres, in second variation, and positive where parallel to the atom's spin.", "The finest k-mesh has 729 points, with 39 empty bands and a smearing of 0.1 eV.", "The remaining notes are on the crystal's structure and ground state.", "r²SCAN can give a metal moments that are too large, or that the real one lacks, and can choose the wrong order."], "structure": {"cell": {"a": 5.659}, "sites": [["Co", "8c", 0.25, 0.25, 0.25], ["Fe", "4a", 0, 0, 0], ["Al", "4b", 0.5, 0.5, 0.5]], "relaxed_in": "r²SCAN", "starting_structure": "a calculated one from the Materials Project"}, "values": {"anisotropy_constant_MJ_per_m3": null, "spin_magnetisation_T": 1.29, "orbital_moments_μB": {"spins along a": {"Co": 0.033, "Fe": 0.037}}}, "measured": ["Measured: saturation magnetisation 1.23 T (bulk)."], "ground_state": {"method": "r²SCAN", "program": "dft", "energy_above_hull_meV_per_atom": 0, "magnetic_order": "ferromagnetic"}, "notes_on_the_results": {"notes": ["Spin–orbit coupling is added to the collinear state by second variation. In r²SCAN the spin moments within atomic spheres are Co 1.30, Fe 2.93, Al −0.09 μB.", "The crystal and its order are cubic, so to second order in the coupling no direction is favoured. The fourth-order constant that is left isn't calculated. In a metal it is usually some hundredths of a MJ/m³, but can be much more where an atom has a large orbital moment."]}, "run_times": {"this_property": ["r²SCAN single point with force-theorem magnetic anisotropy (4 atoms, 9×9×9 k-mesh, spin-polarised): 13 s on 4 vCPUs (Intel Xeon)."]}}